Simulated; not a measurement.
{"material": "amorphous Sc₀.₉Lu₀.₁O₁.₅ on monolayer WS₂", "family": "amorphous insulators on monolayer channels", "design": {"channel": "WS2", "host": "Sc", "guest": "Lu", "share": 0.1, "nitrogen": 0}, "what": "one cell of amorphous Sc₀.₉Lu₀.₁O₁.₅", "formula": "Lu4Sc38O63", "method": "Quenched from the melt with the learned potential PET-MAD, which also gave the vibrations, and relaxed with its cell in r²SCAN (our DFT code). The gap with vibrations is from one snapshot, so its difference from the gap at rest is noisy. A gap is at Γ. It passes over one filled level for every 20 anions, and up to as many empty ones that are spread over fewer than ten atoms. Our DFT code is version 0.2.0, and VASP is version 6.6.1, in our patched build r10. PET-MAD gives forces in two ways, as the gradient of its energy and by a quicker direct prediction, which needn't agree with it. This cell was quenched with the gradient, and the glasses in the method's own check against measurements with the direct forces. The optical permittivity is from r²SCAN in VASP.", "check_against_measurements": {"summary": "This method failed its check, against 20 barriers for holes by photoemission on MoS₂ and WS₂ of one or more layers. A change of insulator was 1.31 eV off (root mean square), where 0.5 was allowed and predicting no change gives 1.28. The values were 1.0 eV off, and the worst, one each of TiO₂ and ZnO, 2.5 eV. Three changes of channel on silica were 0.95 eV off, against 0.57. Six conduction edges by internal photoemission were from 0.4 eV too low to 1.4 eV too high. These figures are from before hydrogen was tethered to the anions in the melt. The channel's gap, which the barrier for electrons subtracts, is unchecked, as are the density, the permittivity and the bonds.", "properties": {}}, "caveats": ["By our own rule, a cell is partly crystallised if its cations' strongest Bragg peak is over half a perfect crystal's. Glassy ones have 0.15 to 0.4 of it, and some lie between.", "The hybrid's gaps of these glasses can miss those of real films by about 2 eV either way. Silica's is 9.9 eV against a measured 8.9 (Afanas'ev and Stesmans, 2000)."], "quench_ps": 14.4, "partly_crystallised": false, "density_g_cm3": 4.37, "optical_permittivity_zz": 4.177, "gap_ev": {"r2scan": 4.327, "hse06": 5.605, "dielectric_dependent_pbe0": 6.263, "dielectric_dependent_pbe0_with_vibrations": 5.972}, "cations": {"Lu": {"anions_around": 6.75, "median_bond_angstrom": 2.275}, "Sc": {"anions_around": 5.868, "median_bond_angstrom": 2.112}}, "largest_force_left_ev_angstrom": 0.023, "structure_from_learned_potential": {"lattice_angstrom": [[10.915, 0.0, 0.0], [0.0, 10.915, 0.0], [0.0, 0.0, 10.915]], "sites_fractional": [["O", 0.6296, 0.4889, 0.7265], ["O", 0.1018, 0.9971, 0.8822], ["O", 0.0786, 0.9487, 0.3623], ["O", 0.0197, 0.7693, 0.8486], ["O", 0.1873, 0.6066, 0.8233], ["O", 0.7523, 0.1708, 0.7595], ["Sc", 0.4854, 0.3289, 0.3427], ["Sc", 0.378, 0.5968, 0.8901], ["Sc", 0.8466, 0.6443, 0.1414], ["O", 0.3983, 0.2431, 0.1908], ["Sc", 0.8608, 0.1995, 0.0813], ["O", 0.4813, 0.7043, 0.7789], ["O", 0.3073, 0.913, 0.3123], ["Sc", 0.6192, 0.4689, 0.0698], ["Sc", 0.5484, 0.1739, 0.1021], ["O", 0.7564, 0.3372, 0.0047], ["Sc", 0.7185, 0.0016, 0.6015], ["Sc", 0.8951, 0.44, 0.9471], ["O", 0.58, 0.4447, 0.4552], ["O", 0.6041, 0.084, 0.468], ["Sc", 0.7769, 0.4161, 0.3583], ["Sc", 0.1953, 0.8141, 0.7997], ["Sc", 0.6728, 0.9108, 0.1383], ["O", 0.9865, 0.5551, 0.0605], ["O", 0.2729, 0.0151, 0.0872], ["O", 0.8388, 0.1268, 0.5121], ["Sc", 0.2933, 0.5861, 0.3475], ["O", 0.7073, 0.5321, 0.2236], ["O", 0.28, 0.7539, 0.64], ["O", 0.9477, 0.4765, 0.3197], ["Lu", 0.6487, 0.7044, 0.8846], ["O", 0.6194, 0.8469, 0.5274], ["O", 0.8518, 0.4065, 0.7719], ["O", 0.0408, 0.1593, 0.6524], ["Sc", 0.0491, 0.3169, 0.2979], ["O", 0.9743, 0.6277, 0.606], ["Sc", 0.0056, 0.0379, 0.51], ["O", 0.0684, 0.8169, 0.1], ["O", 0.2369, 0.6552, 0.1853], ["Lu", 0.177, 0.5829, 0.624], ["O", 0.9711, 0.047, 0.0896], ["O", 0.3219, 0.4716, 0.5279], ["O", 0.5298, 0.3327, 0.9649], ["Sc", 0.4111, 0.2508, 0.8403], ["Sc", 0.6687, 0.0294, 0.8687], ["Sc", 0.4567, 0.8433, 0.6622], ["Lu", 0.497, 0.9008, 0.3722], ["O", 0.5354, 0.0169, 0.2083], ["O", 0.1577, 0.2368, 0.1691], ["O", 0.3622, 0.4326, 0.7866], ["Sc", 0.2874, 0.3886, 0.1554], ["O", 0.3752, 0.2133, 0.4369], ["Sc", 0.4598, 0.1197, 0.5837], ["Sc", 0.91, 0.7891, 0.7001], ["O", 0.8682, 0.8907, 0.5458], ["O", 0.8748, 0.2461, 0.2634], ["O", 0.443, 0.4861, 0.2473], ["O", 0.5664, 0.9974, 0.7106], ["O", 0.8166, 0.9267, 0.8146], ["O", 0.7674, 0.6919, 0.7306], ["O", 0.6319, 0.7784, 0.2742], ["O", 0.3075, 0.1916, 0.6666], ["Sc", 0.2234, 0.8527, 0.4833], ["Sc", 0.5733, 0.6059, 0.3437], ["O", 0.7573, 0.5733, 0.988], ["O", 0.1201, 0.1958, 0.4185], ["O", 0.7163, 0.084, 0.0473], ["O", 0.1234, 0.3966, 0.6665], ["Sc", 0.9618, 0.9088, 0.227], ["O", 0.4901, 0.1043, 0.9347], ["Sc", 0.2403, 0.8371, 0.1573], ["Sc", 0.9515, 0.9038, 0.9524], ["O", 0.7914, 0.9676, 0.2928], ["Sc", 0.6736, 0.332, 0.8186], ["O", 0.9082, 0.7426, 0.2991], ["O", 0.2905, 0.7762, 0.97], ["O", 0.9963, 0.2832, 0.9765], ["Sc", 0.1789, 0.077, 0.737], ["Sc", 0.2257, 0.2996, 0.5386], ["O", 0.3804, 0.9566, 0.5312], ["O", 0.5305, 0.2703, 0.6946], ["Sc", 0.1827, 0.3989, 0.8408], ["O", 0.2323, 0.2241, 0.8888], ["Sc", 0.1374, 0.6424, 0.0207], ["O", 0.1177, 0.93, 0.6229], ["O", 0.2035, 0.4217, 0.3146], ["O", 0.4286, 0.7034, 0.4012], ["O", 0.5829, 0.8776, 0.9681], ["O", 0.1546, 0.6749, 0.4398], ["Sc", 0.9745, 0.6231, 0.4185], ["Sc", 0.7906, 0.5358, 0.6345], ["Sc", 0.4859, 0.4409, 0.6284], ["Sc", 0.1278, 0.132, 0.0144], ["O", 0.8224, 0.8171, 0.0718], ["Lu", 0.2701, 0.1127, 0.2837], ["Sc", 0.4, 0.9438, 0.9557], ["O", 0.6388, 0.2708, 0.2602], ["O", 0.5186, 0.5995, 0.0004], ["O", 0.2443, 0.4788, 0.0043], ["Sc", 0.7621, 0.8, 0.4146], ["Sc", 0.8877, 0.257, 0.6534], ["O", 0.3308, 0.9475, 0.7881], ["Sc", 0.7401, 0.133, 0.3513], ["O", 0.7643, 0.6158, 0.454], ["O", 0.8305, 0.379, 0.5286]]}, "structure_after_r2scan": {"lattice_angstrom": [[11.161, -0.234, 0.285], [-0.234, 10.773, -0.294], [0.285, -0.294, 10.816]], "sites_fractional": [["O", 0.6317, 0.4938, 0.7256], ["O", 0.1186, 0.9889, 0.8674], ["O", 0.0856, 0.9815, 0.2921], ["O", 0.0224, 0.7725, 0.7963], ["O", 0.1727, 0.6065, 0.8672], ["O", 0.7608, 0.1711, 0.7292], ["Sc", 0.4957, 0.3148, 0.3616], ["Sc", 0.36, 0.5925, 0.9246], ["Sc", 0.8211, 0.6591, 0.1255], ["O", 0.4112, 0.2216, 0.2213], ["Sc", 0.8676, 0.2116, 0.06], ["O", 0.4603, 0.6627, 0.762], ["O", 0.3143, 0.9213, 0.3307], ["Sc", 0.6033, 0.4689, 0.0708], ["Sc", 0.5576, 0.1764, 0.1048], ["O", 0.736, 0.3341, 0.9754], ["Sc", 0.7242, 0.0099, 0.5855], ["Sc", 0.8771, 0.4544, 0.9246], ["O", 0.5062, 0.4741, 0.4754], ["O", 0.6076, 0.1032, 0.4633], ["Sc", 0.8041, 0.4287, 0.3304], ["Sc", 0.1967, 0.8091, 0.8663], ["Sc", 0.6804, 0.9139, 0.1222], ["O", 0.9587, 0.5635, 0.0572], ["O", 0.2787, 0.0151, 0.0995], ["O", 0.8593, 0.1301, 0.4971], ["Sc", 0.3244, 0.5411, 0.4133], ["O", 0.7112, 0.5271, 0.2106], ["O", 0.2593, 0.7688, 0.678], ["O", 0.9764, 0.4846, 0.3204], ["Lu", 0.6358, 0.6762, 0.8531], ["O", 0.6359, 0.8616, 0.5002], ["O", 0.8455, 0.4147, 0.744], ["O", 0.0545, 0.1423, 0.6444], ["Sc", 0.0691, 0.3243, 0.2985], ["O", 0.9618, 0.6296, 0.5705], ["Sc", 0.0162, 0.0367, 0.4746], ["O", 0.0772, 0.8266, 0.0536], ["O", 0.1575, 0.6908, 0.2409], ["Lu", 0.134, 0.5927, 0.6633], ["O", 0.9679, 0.058, 0.0564], ["O", 0.2881, 0.466, 0.5802], ["O", 0.4828, 0.3311, 0.017], ["Sc", 0.4027, 0.2455, 0.8613], ["Sc", 0.6729, 0.0245, 0.8587], ["Sc", 0.4414, 0.8426, 0.6973], ["Lu", 0.5074, 0.9025, 0.3663], ["O", 0.5239, 0.9919, 0.1752], ["O", 0.1689, 0.2292, 0.175], ["O", 0.3492, 0.425, 0.8185], ["Sc", 0.3213, 0.366, 0.1476], ["O", 0.3693, 0.2124, 0.4654], ["Sc", 0.4641, 0.1228, 0.5947], ["Sc", 0.9078, 0.7958, 0.6655], ["O", 0.8766, 0.8967, 0.5172], ["O", 0.8891, 0.2616, 0.2427], ["O", 0.4672, 0.473, 0.2435], ["O", 0.5747, 0.9954, 0.7065], ["O", 0.8296, 0.9393, 0.7921], ["O", 0.7594, 0.7027, 0.7], ["O", 0.6432, 0.7723, 0.2546], ["O", 0.3008, 0.1689, 0.696], ["Sc", 0.2642, 0.8196, 0.4899], ["Sc", 0.5752, 0.6035, 0.3431], ["O", 0.7447, 0.5798, 0.9704], ["O", 0.119, 0.2123, 0.429], ["O", 0.721, 0.0877, 0.0409], ["O", 0.0944, 0.3894, 0.7053], ["Sc", 0.9505, 0.9185, 0.1894], ["O", 0.5052, 0.1032, 0.9378], ["Sc", 0.2172, 0.8557, 0.1839], ["Sc", 0.9501, 0.9054, 0.9176], ["O", 0.7907, 0.9827, 0.274], ["Sc", 0.6779, 0.3272, 0.7878], ["O", 0.9128, 0.7485, 0.276], ["O", 0.3065, 0.7655, 0.0209], ["O", 0.9911, 0.3181, 0.9605], ["Sc", 0.1776, 0.0292, 0.7], ["Sc", 0.2114, 0.2852, 0.5845], ["O", 0.3952, 0.9449, 0.5545], ["O", 0.5193, 0.2755, 0.7085], ["Sc", 0.1608, 0.3903, 0.8836], ["O", 0.2387, 0.24, 0.9388], ["Sc", 0.1219, 0.6306, 0.0681], ["O", 0.1255, 0.9229, 0.5496], ["O", 0.2317, 0.4201, 0.3108], ["O", 0.427, 0.7105, 0.4056], ["O", 0.5984, 0.8658, 0.9455], ["O", 0.1836, 0.6474, 0.473], ["Sc", 0.0302, 0.6486, 0.378], ["Sc", 0.7857, 0.5373, 0.6061], ["Sc", 0.4609, 0.4742, 0.6681], ["Sc", 0.1488, 0.107, 0.0259], ["O", 0.8329, 0.8308, 0.0532], ["Lu", 0.2646, 0.1156, 0.3053], ["Sc", 0.4251, 0.9359, 0.0001], ["O", 0.6506, 0.2749, 0.2656], ["O", 0.5135, 0.5953, 0.9994], ["O", 0.2375, 0.4863, 0.0451], ["Sc", 0.7702, 0.7931, 0.3983], ["Sc", 0.9073, 0.2617, 0.6373], ["O", 0.3498, 0.9255, 0.836], ["Sc", 0.7587, 0.1545, 0.3523], ["O", 0.7378, 0.6048, 0.4365], ["O", 0.8094, 0.366, 0.5005]]}, "run_times": ["r²SCAN and HSE06 on the channel in our DFT code, 2 runs (3 to 12 atoms): 22 to 28 s each on 16 vCPUs (AMD EPYC, Intel Xeon).", "melt and quench of the film with PET-MAD, 16 runs (132 atoms): 1,989 to 4,510 s each on 4 vCPUs (AMD EPYC).", "relaxation of the sheet on the film with PET-MAD and D3, 16 runs (168 atoms): 335 to 875 s each on 4 vCPUs (AMD EPYC, Intel Xeon).", "r²SCAN+rVV10 relaxation of the stack in our DFT code, 16 runs (168 atoms): 76 to 1,269 s each on 16 vCPUs (AMD EPYC, Intel Xeon).", "melt, quench and vibrations of the glass with PET-MAD, on its energy's gradient, 6 runs (105 atoms): 2,833 to 3,141 s each on 4 vCPUs (AMD EPYC).", "r²SCAN relaxation of the glass in our DFT code, 6 runs (105 atoms): 116 to 1,113 s each on 16 vCPUs (AMD EPYC, Intel Xeon).", "levels of the glass in our DFT code, once with HSE06 and twice with dielectric-dependent PBE0, 6 runs (105 atoms): 228 to 482 s each on 16 vCPUs (AMD EPYC, Intel Xeon)."]}